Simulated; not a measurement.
{"formula": "LiScO2", "space_group": "I4_1/amd", "property": "point defect", "of": {"defect": "C on O's site"}, "method": {"name": "r²SCAN supercell at one k-point, searched from several starting structures in PBEsol, corrected for its size, and set against HSE06's band edges", "program": "VASP 6.6.1, with our DFT code for the band edges and the permittivity, and pydefect 0.10.1 for the correction", "known_error": "Twenty-four acceptors' levels were 0.26 eV from measured ones on average, and mostly too deep; formation energies were 0.5 eV off for Schottky and Frenkel pairs, nearly all in halides, and a like calculation of neutral oxygen vacancies was 0.8 eV off."}, "notes": ["Charges from +4 to −2 were calculated, in a supercell of 96 atoms whose images lie 10.0 Å apart. There, at one mean-value k-point, away from Γ, VASP relaxed 28 defect structures with PBEsol, and then, with r²SCAN, the best at each charge that the defect held. A relaxation stops, often at its first step in the second functional, once it is predicted to gain under 4 meV more in the first or 8 meV in the second, and that gain is counted. One that runs out of steps may have up to 50 meV left. The size correction (after Kumagai and Oba) uses a static permittivity of 17 to 35 by axis.", "No charge more positive than +4 was calculated, though it may reach one, so a level may be missing, and the formation energy too high. Each charge's spin was chosen at a k-point that splits degenerate levels, and in PBEsol unless another came close there, so a higher one may be the true one. Only the nearest neighbours are listed, so longer bonds may be left out. HSE06 often makes so wide a gap too narrow, by a few tenths of an eV or, in the widest, by over 2 eV, so levels may lie further from one edge or both than is given, and one just inside the true gap may be missed. The edges' error also passes into the formation energies of charged states, and of those with a shallow or localised carrier.", "The remaining notes are on the crystal's structure and ground state.", "The gap in r²SCAN is typically 20 to 30% too narrow, by our tests."], "caution": "Some of these results are doubtful; see the notes after them.", "values": {"host_band_gap_eV": 5.75, "stable_charges": null, "transition_levels": [{"charges": "+4/+2", "above_valence_band_eV": null, "below_conduction_band_eV": null}, {"charges": "+2/+1", "above_valence_band_eV": null, "below_conduction_band_eV": null}, {"charges": "+1/0", "above_valence_band_eV": 2.7, "below_conduction_band_eV": 3.06}, {"charges": "0/-1", "above_valence_band_eV": 3.2, "below_conduction_band_eV": 2.55}, {"charges": "-1/-2", "above_valence_band_eV": 3.77, "below_conduction_band_eV": 1.98}], "formation_energy_with_fermi_level_at_valence_band_top_eV": {"+4": -6.9, "+3": -4.12, "+2": null, "+1": 1.13, "0": 3.83, "-1": 7.03, "-2": 10.8}, "formation_energy_with_fermi_level_in_mid_gap_eV": null, "growth_for_these_energies": {"favours_the_defect": "most", "chemical_potentials_from_elements_at_0_K_eV": {"C": 0.0, "O": -5.68}, "in_equilibrium_with": ["solid LiC₁₂ from the Materials Project", "solid Li₄C₃ from OQMD", "solid Sc₂CO from our own calculations"]}, "unpaired_electrons": {"+4": 0, "+2": 0, "+1": 3, "0": 2, "-1": 1, "-2": 0}, "capture_of_a_carrier": {"charge_before": 4, "captures": "electron", "zero_phonon_line_eV": 2.98, "relaxation_energy_eV": 1.35, "mean_phonon_energy_meV": 95, "huang_rhys_factor": 14.2, "classical_barrier_to_nonradiative_capture_eV": 0.49, "emission_peak_if_radiative_eV": 1.63, "emission_width_at_300_K_eV": 0.86}}, "structure": {"origin_choice": 2, "cell": {"a": 4.18, "c": 9.277}, "sites": [["Li", "4a", 0, 0.75, 0.125], ["Sc", "4b", 0, 0.25, 0.375], ["O", "8e", 0, 0.25, 0.1461]], "relaxed_in": "r²SCAN", "starting_structure": "a calculated one from the Materials Project"}, "ground_state": {"method": "r²SCAN", "program": "our DFT code", "energy_above_hull_meV_per_atom": 0, "magnetic_order": "none"}, "notes_on_the_results": {"notes": ["Aligned by the mean electrostatic potential, HSE06's valence-band top lies 0.72 eV below r²SCAN's, and its conduction-band bottom 0.49 eV above r²SCAN's, whose gap is 4.55 eV with the supercell's settings. Unless it is said below, a deep level stays put while those edges move, so its depth changes by that edge's shift.", "At a charge of −2, it has 3 Sc at 2.07 Å and 3 Li at 2.08 to 2.20 Å, where O had 3 Li at 2.10 to 2.52 Å and 3 Sc at 2.11 Å. At a charge of −1, with one unpaired electron and 57% of the atoms' spin on one C, it has 3 Sc at 2.12 to 2.19 Å and 3 Li at 2.13 to 2.21 Å, where O had 3 Li at 2.10 to 2.52 Å and 3 Sc at 2.11 Å. At a charge of 0, with two unpaired electrons and 59% of the atoms' spin on one C, it has 3 Sc at 2.18 to 2.31 Å and 3 Li at 2.19 to 2.23 Å, where O had 3 Li at 2.10 to 2.52 Å and 3 Sc at 2.11 Å. At a charge of +1, with three unpaired electrons and 67% of the atoms' spin on one C, it has 3 Li at 2.25 to 2.47 Å and 3 Sc at 2.29 to 2.45 Å, where O had 3 Li at 2.10 to 2.52 Å and 3 Sc at 2.11 Å. At a charge of +4, it has 2 O at 1.33 Å and 2 Li at 2.11 to 2.28 Å, where O had 3 Li at 2.10 to 2.52 Å and 3 Sc at 2.11 Å (of which 1 Li is now 3.28 Å away and 3 Sc are now 2.43 to 4.00 Å away), and lies 1.8 Å off the site, and one Li atom has moved 0.8 Å away from the defect's site.", "At a charge of +2 it or the atoms near it can rearrange, but the best such structure that was found misses being stable by 0.38 eV where it comes nearest: it has 1 O at 1.32 Å and 2 Sc at 2.19 to 2.24 Å, where O had 3 Li at 2.10 to 2.52 Å and 3 Sc at 2.11 Å (of which 3 Li are now 2.46 to 3.17 Å away and 1 Sc is now 2.53 Å away), and lies 0.5 Å off the site, and one O atom has moved 1.0 Å towards the defect's site.", "At a charge of +4 the defect can capture an electron from the conduction-band bottom, which frees 2.98 eV. The atoms then move, by 1.6 amu^½ Å in mass-weighted distance, and give 1.35 eV to phonons, so the emission peaks at 1.63 eV. Of that relaxation, 0.42 eV is the correction for the cell's size, mostly for the ions' polarisation beyond it. The motion and its forces are only those within the cell. By the forces that set off that motion, the phonons' mean energy is 95 meV, and so the Huang–Rhys factor is 14. That makes the band 0.84 eV wide at half its height in the cold, and 0.86 eV at 300 K. The two states' parabolas cross 0.49 eV up, which is the classical barrier to capture without light. Any error in HSE06's gap passes into these energies. This capture is at the level (+4/+3), 2.78 eV above the valence-band top and 2.98 eV below the conduction-band bottom. That isn't among the levels above, since the state at a charge of +3 misses being stable by 0.10 eV where it comes nearest. In that state, with one unpaired electron and 60% of the atoms' spin on one C, it has 2 O at 1.42 to 1.45 Å and 2 Li at 1.98 to 2.23 Å, where O had 3 Li at 2.10 to 2.52 Å and 3 Sc at 2.11 Å (of which 1 Li is now 3.05 Å away and 3 Sc are now 2.36 to 3.88 Å away), and lies 1.6 Å off the site, and one Li atom has moved 0.8 Å away from the defect's site. Stiff modes rule the phonons' mean energy, so the Huang–Rhys factor is a lower bound. The electron is taken from its band's edge, though by this method it first traps itself in this crystal, by 0.19 eV, which would lower the zero-phonon line by as much. In our tests in GaN, this method's emission peaks were 0.15 to 0.9 eV too low.", "The closed shell at a charge of +2 came out unstable beside a stable open one, from whose structure it wasn't started. So a lower form or spin of it may have been missed, and its energy and levels aren't settled. That charge may be the lowest in mid-gap, so the energy there isn't settled.", "These numbers aren't settled, and are only for information. The charges that came out stable are +4, +1, 0, −1 and −2. With the Fermi level at the valence-band top, the formation energy came out at −1.16 eV at a charge of +2. Counted from the valence-band top, the runs put the level (+4/+1) at 2.68 eV. In mid-gap the formation energy came out at 3.83 eV.", "O₂ is taken as no richer than at 1000 K and 1 bar, and all else is at 0 K. With the Fermi level less than 1.72 eV above the valence-band top, or less than 0.35 eV below the conduction-band bottom, its energy is below zero, so it would form until it had pushed the Fermi level back.", "The remaining notes are on the crystal's structure and ground state.", "Learned potentials relaxed some other structures of this formula and put them higher, and DFT didn't calculate them, so one may still be lower."]}, "run_times": {"this_property": ["Our DFT code, r²SCAN single point (8 atoms, 128 k-points): 4 s on 4 vCPUs (Intel Xeon 6975P-C).", "Our DFT code, HSE06 single point with band energies (8 atoms, 75 k-points, bands at 2 k-points): 14 s on 16 vCPUs (Intel Xeon).", "Our DFT code, r²SCAN single point with band energies (8 atoms, 245 k-points, bands at 4 k-points): 10 s on 4 vCPUs (Intel Xeon).", "Our DFT code, r²SCAN DFPT Γ-point phonons, permittivity and Born charges with their ground state (8 atoms, 128 k-points, further k-points of its own for the field's response): 22 s on 4 vCPUs (AMD EPYC).", "pydefect, finite-size charge corrections, 39 runs: 2 to 4 s each on 4 vCPUs (AMD EPYC), summing to 1.7 min.", "Its runs, timed or not, include those on the perfect crystal, and any on an element, but not those behind its hull of competing phases."]}}